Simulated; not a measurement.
{"formula": "BaTe2", "space_group": "I4/mcm", "property": "Raman spectrum", "method": {"name": "harmonic modes at Γ, from force constants by displacements in r²SCAN+rVV10, and Born charges and Raman tensors by perturbation theory in r²SCAN, with Placzek's formula for a powder's areas at 532 nm and 300 K, off resonance", "program": "The DFT code, with our own scripts for the modes, their symmetries and their areas", "known_error": "In our tests on 40 insulators, half of 110 measured Raman lines were met within 1.4%, and nine in ten within 7%; the line of largest area was the one that is measured strongest in 8 of 10 crystals (whose spectra we took from memory), and no efficiency was set against a measured one."}, "notes": ["Strongest means of largest area. Widths aren't calculated, and a narrow line may stand taller.", "Only a few kinds of bond are examined in naming a mode's motion, so it may also stretch others.", "The values leave out spin–orbit coupling.", "The remaining notes are on the crystal's structure and ground state.", "Without spin–orbit coupling, a narrow gap in r²SCAN+rVV10 of a compound of Sb, Te, Hg or Tl can be too wide as well as too narrow."], "caution": "Some of these results are doubtful; see the notes after them.", "values": {"lines_allowed_by_symmetry": 5, "strongest_line_cm-1": 174, "strongest_line_percent_of_area": 70, "strongest_line_efficiency_1e-9_per_cm_per_sr": 21000, "total_efficiency_1e-9_per_cm_per_sr": 30000, "lines": [{"frequency_cm-1": 44, "symmetry": "Eg", "area_percent_of_strongest": null, "kinetic_energy_and_motion": "Te 53%, Ba 47%"}, {"frequency_cm-1": 104, "symmetry": "B1g", "area_percent_of_strongest": "<1", "kinetic_energy_and_motion": "Te 100%; turns Te₂ groups"}, {"frequency_cm-1": 107, "symmetry": "Eg", "area_percent_of_strongest": 1, "kinetic_energy_and_motion": "Ba 53%, Te 47%"}, {"frequency_cm-1": 174, "symmetry": "A1g", "area_percent_of_strongest": 100, "kinetic_energy_and_motion": "Te 100%; stretches Te–Te"}, {"frequency_cm-1": 181, "symmetry": "B2g", "area_percent_of_strongest": 41, "kinetic_energy_and_motion": "Te 100%; stretches Te–Te"}], "optical_modes_by_where_symmetry_allows_them": {"Raman": "A1g + B1g + B2g + 2Eg", "infrared": "A2u + 2Eu", "neither Raman nor infrared": "2A2g + B1u"}, "mean_electronic_permittivity": 7.51}, "structure": {"cell": {"a": 7.204, "c": 8.925}, "sites": [["Ba", "4a", 0, 0, 0.25], ["Te", "8h", 0.1368, 0.6368, 0]], "relaxed_in": "r²SCAN+rVV10", "starting_structure": "a calculated one from the Materials Project"}, "ground_state": {"method": "r²SCAN+rVV10", "program": "dft", "energy_above_hull_meV_per_atom": 0, "magnetic_order": "none"}, "notes_on_the_results": {"notes": ["Its lines under 50 cm⁻¹ aren't counted among the strongest, in the shares or in the efficiencies. They lie close to the laser's own line, and their areas go nearly as the inverse square of an unsure frequency. As calculated, and in percent of the strongest line above 50 cm⁻¹, the area is 3 at 44 cm⁻¹.", "In the vibration at 174 cm⁻¹, with the largest move of an atom taken as 0.1 Å, the first-order changes of length include +0.20 Å for Te–Te (2.79 Å long) and −0.03 Å for Ba–Te (3.58 Å long).", "With a least direct gap of only 1.52 eV in r²SCAN+rVV10, the Raman strengths are rough, and in our test a gap of 1.2 eV gave ZnO the wrong strongest line. They grow fast as a gap narrows, so any error in the gap shows in them, and a laser of 2.33 eV that is near the real gap, or above it, gives other strengths, by resonance.", "The lowest frequency is too near zero to tell whether the crystal would distort, since for such a vibration a real one under 20 cm⁻¹ can't be told from an imaginary one.", "A separate calculation of its harmonic spectrum, by frozen waves, found no imaginary mode at its own wavevectors.", "The remaining notes are on the crystal's structure and ground state.", "Learned potentials relaxed some other structures of this formula and put them higher, and DFT didn't calculate them, so one may still be lower."]}, "run_times": {"this_property": ["r²SCAN+rVV10 finite-difference Γ-point phonons with their ground state (6 atoms, 75 k-points): 13 s on 16 vCPUs (AMD EPYC).", "r²SCAN DFPT permittivity and Born charges with their ground state (6 atoms, 75 k-points, 7×7×7 k-mesh for the density and further k-points of its own for the field's response): 83 s on 4 vCPUs (AMD EPYC).", "r²SCAN DFPT Raman tensors and χ⁽²⁾ with their ground state (6 atoms, 4×4×4 k-mesh, 8×8×8 k-mesh for the density and further k-points of its own for the field's response): 1.7 min on 16 vCPUs (AMD EPYC).", "Together these used 36 vCPU-minutes."]}}